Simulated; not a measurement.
{"formula": "Cu2HgSiTe3Se", "space_group": "Cm", "property": "lattice thermal conductivity", "of": {"temperature_K": 600}, "method": {"name": "the phonons' Boltzmann equation with three-phonon, four-phonon and isotope scattering, and wave-like tunnelling between branches, on forces from r²SCAN+rVV10", "program": "The DFT code, phono3py 4.13 and FourPhonon 1.3, with our own scripts for the force constants", "known_error": "In our tests near 300 K, some in PBEsol, crystals that were too anharmonic for this method or had imaginary modes came out at 0.3 to 4 times the measured value."}, "notes": ["Te and Se are ordered here on sites with like surroundings, over which a real sample may mix them at random. The conductivity is the ordered model's. Scattering by disorder is left out, so the disordered alloy's may be several times lower, above all where it mixes unlike masses.", "An element's sites are numbered in the order in which the structure lists them.", "Wavevectors q are in the reciprocal axes of the conventional cell.", "The values leave out spin–orbit coupling.", "The remaining notes are on the crystal's structure and ground state.", "r²SCAN+rVV10 puts Cu's and Ag's filled d levels too high, so such a compound's gap is typically 0.6 to 1.1 eV too narrow, and can close.", "With spin–orbit coupling a gap in r²SCAN+rVV10 is usually too narrow, so it needn't be nearer the real one than the gap without."], "caution": "Some of these results are doubtful; see the notes after them.", "values": {"conductivity_W_per_m_K": null}, "structure": {"cell": {"a": 8.51, "b": 8.543, "c": 7.121, "beta": 126.05}, "sites": [["Cu", "4b", 0, 0.2365, 0], ["Hg", "2a", 0.5011, 0, 0.4891], ["Si", "2a", 0.0069, 0, 0.4757], ["Te", "2a", 0.6368, 0, 0.2091], ["Te", "4b", 0.1328, 0.2275, 0.7585], ["Se", "2a", 0.0989, 0, 0.2275]], "relaxed_in": "r²SCAN+rVV10", "starting_structure": "a calculated one from the Open Quantum Materials Database"}, "ground_state": {"method": "r²SCAN+rVV10", "program": "dft", "energy_above_hull_meV_per_atom": 23, "magnetic_order": "none"}, "notes_on_the_results": {"notes": ["The conductivity isn't settled, since in displacements as large as thermal motion's at 600 K the cubic forces are 32.2% of the harmonic ones, and we trust force constants of the lattice at rest only up to 30%. Its phonons' widths are on average 7.8% of their frequencies. The fitted force constants give no imaginary phonon.", "The solution itself came to 0.79 W/(m K), as a mean over directions. That and the figures below may be far off, and count as no values. In our tests, crystals that were too anharmonic mostly came out at 0.4 to 0.9 times their measured conductivities, but CuI at 4 times. The force constants were fitted to the forces in 178 randomly displaced supercells, without the long-range forces of Born charges, for which the crystal's gap in r²SCAN+rVV10 is too narrow.", "By direction, the solution came to 0.87 W/(m K) along a, 0.83 along b and 0.73 along c, and its principal values are 0.67, 0.83 and 0.87. The lowest lies 3° from the normal to a and b.", "The heat capacity is 1.56 MJ/(m³ K). In displacements as large as classical thermal motion's, the cubic forces are 32% of the harmonic ones. The strongest bonds set that figure, which says little of a loosely held atom. Over all the modes, most of which carry little heat, the phonons' widths are on average 7.8% of their frequencies, and would be 4.6% without four-phonon scattering. Four-phonon collisions make 33% of the scattering of those that carry the heat.", "Half of the heat is carried by phonons below 21 cm⁻¹, and nine tenths below 84, in a spectrum that reaches 385 and whose widest gap runs from 195 to 326. Half is carried by free paths of over 20 nm, in modes that hold 0.40% of the heat capacity. Half is carried by phonons that are faster than 1.7 km/s, and half by those that live longer than 11 ps. These medians follow whichever modes still carry the heat, so more scattering can raise them.", "By frequency, in steps of 10 cm⁻¹ from zero, the shares of the heat are 17, 30, 13, 5, 9, 6, 4, 5, 2 and 4%, with 5% above 100. By branch, counted from the lowest at each wavevector, the first 6 carry 29, 28, 7, 8, 7 and 2%, and the other 18 together 18%.", "These are the 8 modes with the largest shares of the heat on this mesh of 1,458 wavevectors, each with its number of equivalent wavevectors, its frequency, speed and lifetime, and their joint share: branch 2 at q = (1/9, 0, 0), ×2, 9 cm⁻¹, 1.7 km/s, 180 ps, 4.2%; branch 1 at q = (1/9, 1/9, −1/9), ×4, 11 cm⁻¹, 2.0 km/s, 72 ps, 3.6%; branch 1 at q = (1/9, 1/9, 0), ×4, 12 cm⁻¹, 2.1 km/s, 64 ps, 3.5%; branch 2 at q = (0, 1/9, 0), ×2, 10 cm⁻¹, 2.2 km/s, 120 ps, 3.4%; branch 2 at q = (1/9, 0, −1/9), ×2, 10 cm⁻¹, 1.8 km/s, 100 ps, 2.8%; branch 1 at q = (1/9, 0, 0), ×2, 9 cm⁻¹, 1.7 km/s, 110 ps, 2.5%; branch 2 at q = (1/9, 1/9, 0), ×4, 15 cm⁻¹, 2.0 km/s, 48 ps, 2.4%; branch 1 at q = (0, 1/9, 0), ×2, 7 cm⁻¹, 1.6 km/s, 140 ps, 2.0%. The modes nearest Γ also stand for the longer waves that the mesh misses, so their shares, and those of the lowest frequencies, depend on the mesh. The four-phonon rates are sampled at random, so the lifetime and share of a mode that is scattered mostly that way can be far off.", "It would be 54% higher without four-phonon scattering, the same with one isotope of each element, and the same by relaxation times, which treat every collision as resisting the flow. Tunnelling between modes gives 16% of it, or 0.13 W/(m K), which is left out of the shares of the heat above. Our own correction for the longest sound waves, which phono3py's mesh samples poorly, gives 13% of the conductivity. In grains of 100 nm, whose walls scatter every phonon, it is 0.59 W/(m K), or 75% as much. Of the heat in those grains, tunnelling aside, half is carried below 39 cm⁻¹ and nine tenths below 94, and the lowest three branches carry 50%. With the bulk crystal's tunnelling, the conductivity within such a grain is 0.67 W/(m K) along a, 0.63 along b and 0.55 along c. Tunnelling isn't calculated again for the mean values without four-phonon scattering, with one isotope of each element and in grains, but is held at 0.13 W/(m K).", "By the fitted force constants, the lowest optical mode at Γ is 31 cm⁻¹, moving the atoms mostly along a, with 52% of its kinetic energy on Hg, 29% on Te (23% on Te2) and 16% on Cu; and the lowest mode of the waves that double the cell, at q = (0, 0, 1/2), is 26 cm⁻¹, moving the atoms mostly along a, with 74% of its kinetic energy on Hg and 14% on Te. Under 40 cm⁻¹ the fit can be off by tens of cm⁻¹, and can hide a weak instability.", "At 600 K its phonons are strongly damped. Heat then also shifts their frequencies, which is left out, and can change the value by a third or more.", "A separate calculation of its harmonic spectrum, by frozen waves, found no imaginary mode at its own wavevectors."]}, "run_times": {"this_property": ["Drawing of randomly displaced supercells: 2 s on 4 vCPUs (AMD EPYC).", "r²SCAN+rVV10 single point, 182 runs: from 16 s (32 atoms, 16 k-points) to 1.7 min (40 atoms, 60 k-points) on 16 vCPUs (AMD EPYC), summing to 1.7 h.", "phono3py and FourPhonon, phonon Boltzmann transport with three-phonon scattering and randomly sampled four-phonon processes, after a fit of force constants to given forces (8 atoms, 1,458 three-phonon q-points): 4.2 min on 16 vCPUs (Intel Xeon).", "Together these used 29 vCPU-hours."]}}